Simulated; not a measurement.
{"formula": "Sr2La4As3O2", "space_group": "I4/mmm", "property": "electric field gradients and quadrupole couplings", "method": {"name": "r²SCAN+rVV10", "program": "dft", "known_error": "In our tests on 74 crystals, 83 quadrupole couplings of various elements lay typically 10% from the measured ones, and within 25% four times in five, though small ones can be far off."}, "notes": ["The gradients are for atoms at rest. Vzz is the tensor's principal value of largest size. A coupling is the size of eQVzz/h, for the isotope's tabulated quadrupole moment Q (Stone, IAEA, INDC(NDS)-0833, 2021). A site's number counts its element's sites in the structure's order."], "caution": "Some of these results are doubtful; see the notes after them.", "structure": {"cell": {"a": 4.792, "c": 24.852}, "sites": [["Sr", "4e", 0, 0, 0.2996], ["La", "8g", 0, 0.5, 0.0796], ["As", "2a", 0, 0, 0], ["As", "4e", 0, 0, 0.1717], ["O", "4e", 0, 0, 0.3986]], "relaxed_in": "r²SCAN+rVV10", "starting_structure": "a calculated one from the Alexandria database"}, "values": {"sites": {"Sr": {"Vzz_1e21_V_per_m2": -9.46, "asymmetry": 0.0, "isotope": "87Sr", "quadrupole_coupling_size_MHz": 69.7, "highest_NQR_line_MHz": 11.6}, "La": {"Vzz_1e21_V_per_m2": -13.0, "asymmetry": 0.41, "isotope": "139La", "quadrupole_coupling_size_MHz": 64.6, "highest_NQR_line_MHz": 13.6}, "As1": {"Vzz_1e21_V_per_m2": 0.23, "asymmetry": 0.0, "Vzz_axis": "along c", "isotope": "75As", "quadrupole_coupling_size_MHz": 1.77, "highest_NQR_line_MHz": 0.883}, "As2": {"Vzz_1e21_V_per_m2": -2.83, "asymmetry": 0.0, "Vzz_axis": "along c (towards a neighbouring Sr)", "isotope": "75As", "quadrupole_coupling_size_MHz": 21.3, "highest_NQR_line_MHz": 10.7}, "O": {"Vzz_1e21_V_per_m2": 0.09, "asymmetry": 0.0, "isotope": "17O", "quadrupole_coupling_size_MHz": 0.057, "highest_NQR_line_MHz": 0.017}}}, "ground_state": {"method": "r²SCAN+rVV10", "program": "dft", "energy_above_hull_meV_per_atom": 48, "magnetic_order": "none"}, "notes_on_the_results": {"notes": ["At As1, a coarser mesh of k-points changes the gradient by 10%.", "By Löwdin's projections, As1's p orbital along the axis of Vzz holds 1.24 electrons, and the two across it 1.31 each on average; As2's p orbital along the axis of Vzz holds 1.35 electrons, and the two across it 1.35 each on average. These counts move charge from anions to cations, so they compare only between sites with like neighbours, and to about 0.03 electron. In our tests an imbalance of under 0.2 electron followed the gradient poorly.", "At Sr, La and O, a coarser mesh of k-points may change the gradient by up to a quarter, or by 0.04 × 10²¹ V/m² where it is small."]}, "run_times": {"this_property": ["r²SCAN+rVV10 single point with electric field gradients (11 atoms, 675 k-points): 14 s on 16 vCPUs (AMD EPYC).", "r²SCAN+rVV10 single point with electric field gradients (11 atoms, 324 k-points): 36 s on 4 vCPUs (AMD EPYC).", "r²SCAN+rVV10 single point (11 atoms, 324 k-points): 44 s on 4 vCPUs (AMD EPYC).", "Together these used 9.1 vCPU-minutes."]}}